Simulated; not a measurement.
{"material": "perovskite CaTiO₃ with 2 K for Ca and 2 Nb for Ti in 8 formula units, with its cations in a quasi-random order, stress-free", "wanted": "its permittivity, soft modes and gap, as a capacitor's dielectric", "series": ["perovskite ATiO₃ with 2 K for A and 2 Nb for Ti in 8 formula units, with its cations in a quasi-random order, stress-free: A changes", "perovskite CaTiO₃ with 2 K for Ca and 2 M for Ti in 8 formula units, with its cations in a quasi-random order, stress-free: M changes", "perovskite CaTiO₃ with 2 K for Ca in 8 formula units, made neutral, with its cations in a quasi-random order, stress-free: what makes it neutral changes", "perovskite CaTiO₃ with n times 1 K for Ca and 1 Nb for Ti, with its cations in a quasi-random order, stress-free: the share changes", "perovskite CaTiO₃ with 2 M for Ca and 2 Nb for Ti in 8 formula units, with its cations in a quasi-random order, stress-free: M changes"], "method": "Plane-wave PAW DFT in VASP 6.6.1 (a patched build, r10), at 0 K and without spin, in a neutral periodic cell, Ca₆K₂Ti₆Nb₂O₂₄. It has a cutoff of 600 eV, mostly the GW potentials, a correction for Pulay stress, and 8 k-points, moved a quarter of a step off Γ. Its cations' order is the one in that cell whose pair correlations are nearest to a random alloy's. The learned potential PET-MAD searched for distortions from 34 shaken starts, and PBEsol relaxed its lowest 2 minima and went on from the lowest. As the cell repeats, its added K and Nb atoms form endless rows of sites under 4 Å apart. Each functional relaxed the atoms and the lattice itself, and went on downhill wherever a vibration at Γ was unstable, alone or with a strain, whose stiffness was taken from the learned potential. So only distortions with this cell's period were tried. Force constants are by central differences: along all 117 directions in PBEsol, and along the soft and polar ones (17 in r²SCAN+rVV10 and 17 in the LDA) in the others, with PBEsol's between the rest. Optical permittivities and Born charges are by perturbation theory, which VASP doesn't have for meta-GGAs. So each permittivity that is labelled r²SCAN+rVV10 has that functional's structure and forces, but PBEsol's optical part and Born charges on that structure. For fields of 1 MV/cm, the atoms are relaxed at fixed strain under the field's forces on their zero-field Born charges, with the symmetry that the field leaves. Gaps are on a finer mesh through Γ. A hybrid's is for the r²SCAN+rVV10 structure, as PBEsol's gap there plus the hybrid's change from it on a coarse mesh. The dielectric-dependent hybrid is PBE0 with its share of exact exchange set to 1 over PBEsol's mean optical permittivity there.", "definitions": "Permittivities are relative and at fixed strain, for one domain with classical ions at 0 K, and have no part from moving walls, hopping defects or carriers. a, b and c are the conventional axes of the ideal perovskite structure, as this cell deforms them. Where it shears them, values along a, b and c are along the three perpendicular directions that lie nearest to them. A mean is a third of the trace. A numerical range is for every force constant being 0.1 eV/Å² stiffer or softer, and a permittivity is given as over a value where a direction that carries a dipole is too flat to resolve. The permittivity between two fields is the change in electric displacement over the change in field, each applied to the relaxed cell. An axis's soft mode is the lowest transverse vibration that gives at least a tenth of the ions' permittivity along it, or else the one that gives most. Where several give about a tenth, a slight change in the forces can change which that is. A negative frequency is an imaginary one. A polar distortion is one that allows a polarisation which the ions on their ideal sites wouldn't, and may be only a dopant's off-centring. Shifts are from the nearest ideal sites, less the anions' mean shift. Their polarisation has no part from the electrons, and includes that of the atoms that move around a dopant or vacancy, which isn't ferroelectricity. Space groups hold within 0.012 Å, and coordinations are Hoppe's effective ones. A cell's framework is the bonds of the cations on Ti's sites, up to 1.3 times each one's mean length. The cell counts as its phase while it keeps most of the ideal framework's bonds, gains few others, and keeps roughly its shape, so it may be tilted, distorted, or rebuilt around a dopant.", "known_errors": ["Against measurements, where the first method is judged by marks that were set beforehand. In these checks alone, a cell with any polar distortion counts as having a 1/ε of 0, since none of the measured crystals is ferroelectric.", "1/ε of titanates and KTaO₃ at room temperature, in r²SCAN+rVV10, PBEsol and the LDA: 5 values are off by a mean 46%, 61% and 32%, or with signs −43%, −61% and −12% (mark 20%). That misses. Scored again afterwards, with each polar cell's own permittivity: 5 values are off by a mean 36%, 42% and 32%, or with signs −33%, −41% and −12%.", "1/ε of rutile, titanates and BaZrO₃ under 50 K, in r²SCAN+rVV10, PBEsol and the LDA: 6 values are off by a mean 32%, 49% and 31%, or with signs −27%, −49% and −2.7% (mark 20%). That misses.", "1/ε between undoped oxides or their axes, in r²SCAN+rVV10, PBEsol and the LDA: 20 changes are off by 23%, 24% and 26% of their mean size (mark 50%); the sign is right in 20, 20 and 20 of 20 (mark 80%). That passes. Scored again afterwards, with each polar cell's own permittivity: 20 changes are off by 24%, 26% and 26% of their mean size; the sign is right in 20, 19 and 20 of 20.", "1/ε with doping or alloying, in rutile, perovskites and MgO, where Al in rutile has only a sign, in r²SCAN+rVV10, PBEsol and the LDA: 7 changes are off by 132%, 122% and 136% of their mean size (mark 50%); the sign is right in 8, 5 and 7 of 10 (mark 80%). That misses. Scored again afterwards, with each polar cell's own permittivity: 7 changes are off by 62%, 72% and 63% of their mean size; the sign is right in 8, 6 and 7 of 10.", "Whether a crystal, alloy or strained film is ferroelectric when cold, in r²SCAN+rVV10, PBEsol and the LDA: it's right in 17, 15 and 17 of 19 (mark 80%). That passes.", "SrTiO₃'s permittivity between ±1 MV/cm at room temperature, from a fit that is probably extrapolated, and which of two directions in rutile a field lowers more, in r²SCAN+rVV10, PBEsol and the LDA: 1 value is off by 39%, 54% and 17%, or with signs 39%, 54% and 17% (mark 30%); the sign is right in 1, 1 and 1 of 1 (mark 100%). That misses.", "Undoped oxides' soft modes at room temperature, in r²SCAN+rVV10, PBEsol and the LDA: 11 values are off by a mean 17%, 27% and 15%, or with signs −14%, −27% and −9% (mark 15%). That misses.", "Undoped oxides' lattice constants at room temperature, in r²SCAN+rVV10, PBEsol and the LDA: 12 values are off by a mean 0.2%, 0.3% and 1.2%, or with signs −0.2%, −0.3% and −1.2% (mark 0.5%). That passes.", "Undoped oxides' optical permittivity, which for the first method is PBEsol's on its structure, in r²SCAN+rVV10, PBEsol and the LDA: 7 values are off by a mean 15%, 16% and 15%, or with signs 15%, 16% and 15% (mark 10%). That misses.", "Undoped oxides' gaps, mostly optical ones, in HSE06, the dielectric-dependent hybrid, r²SCAN+rVV10, PBEsol and the LDA: 18 values are off by a mean 8%, 6%, 29%, 42% and 40%, or with signs −2.6%, 3.0%, −29%, −42% and −40% (mark 10%); 11 changes are off by 38%, 20%, 38%, 48% and 43% of their mean size (mark 50%); the sign is right in 10, 11, 10, 9 and 10 of 11 (mark 80%). That passes.", "Undoped CaTiO₃'s permittivity in r²SCAN+rVV10 is about 290 to 590 along its axes, against a measured 170 at room temperature (quoted by Železný and others).", "A ferroelectric cell's permittivity is that of one frozen domain. So a dopant or strain that makes it more polar can lower it here, and yet raise it at room temperature, by bringing the Curie point nearer. No such permittivity has a check against measurements.", "A finer k-mesh moved a soft mode's force constant by up to 0.1 eV/Å² in rutile, anatase and SrTiO₃, which is about 3% of a permittivity of 100, and 30% of one of 1,000. Equivalent axes can differ by as much. Four cases were repeated whole on finer meshes, which moved their gaps by under 1%.", "In the first 63 repeats in Quantum ESPRESSO, with other potentials, PBEsol's 1/ε differed by a median 3%. Soft crystals differed more: KTaO₃'s permittivity was about 330 here and 2,500 there, and BaO's 109 and 75.", "A doped cell is one arrangement, and not an average over them. So the arrangement, and the cell's shape, can decide the sign of a change, and of a trend with the share.", "The learned potential slightly favours polar forms. Of the first 135 cells that were searched again from another seed, two ended lower, by 1 and 4 meV per formula unit. "], "doubts": ["Some of these results are doubtful; see the notes after them."], "static_permittivity_along_a_b_c": {"r²SCAN+rVV10": [41.0, 137, 137], "PBEsol": [37.7, 147, 147], "LDA": [47.1, 115, 115]}, "optical_permittivity_along_a_b_c": {"PBEsol on the r²SCAN+rVV10 structure": [5.47, 5.98, 5.98], "PBEsol": [5.42, 5.94, 5.94], "LDA": [5.65, 6.05, 6.05]}, "along c (the most polarisable axis in PBEsol)": {"static_permittivity's_numerical_range": {"r²SCAN+rVV10": [129, 147], "PBEsol": [137, 158], "LDA": [109, 121]}, "permittivity_between_fields_of_±1_MV_per_cm": {"r²SCAN+rVV10": 122, "PBEsol": 126, "LDA": 106}, "polarisation_gained_in_each_field_uC_per_cm2": {"r²SCAN+rVV10": [10.76, 10.61], "PBEsol": [11.08, 10.98], "LDA": [9.35, 9.29]}, "energy_stored_in_each_field_J_per_cm3": {"r²SCAN+rVV10": [5.04, 4.98], "PBEsol": [5.09, 5.06], "LDA": [4.5, 4.48]}}, "soft_mode_along_a_b_c_per_cm": {"r²SCAN+rVV10": [82, 103, 103], "PBEsol": [83, 98, 98], "LDA": [80, 103, 103]}, "its_share_of_the_ions'_permittivity": {"r²SCAN+rVV10": [0.27, 0.25, 0.25], "PBEsol": [0.15, 0.23, 0.23], "LDA": [0.28, 0.13, 0.13]}, "the_cell's_lowest_and_highest_optical_vibration_per_cm": {"PBEsol": [83, 849]}, "gap_eV": {"r²SCAN+rVV10": 2.68, "PBEsol": 2.28, "LDA": 2.27, "HSE06": 3.8, "dielectric-dependent hybrid": 3.84}, "dielectric-dependent_hybrid's_share_of_exact_exchange": 0.172, "space_group": {"r²SCAN+rVV10": "Cc, with a polar distortion", "PBEsol": "Cc, with a polar distortion", "LDA": "Cc, with a polar distortion"}, "a_b_c_A": {"r²SCAN+rVV10": [3.895, 3.854, 3.854], "PBEsol": [3.9, 3.848, 3.848], "LDA": [3.839, 3.816, 3.816]}, "angles_deg": {"r²SCAN+rVV10": [90.0, 90.0, 90.0], "PBEsol": [90.1, 90.0, 90.0], "LDA": [90.0, 90.0, 90.0]}, "volume_per_formula_unit_A3": {"r²SCAN+rVV10": 57.87, "PBEsol": 57.76, "LDA": 55.9}, "mean_polar_shift_of_Ti_along_a_b_c_A": {"r²SCAN+rVV10": [-0.165, -0.002, 0.002], "PBEsol": [-0.176, -0.002, 0.002], "LDA": [-0.149, -0.002, 0.002]}, "mean_angle_at_the_anions_that_join_octahedra_deg": {"r²SCAN+rVV10": 157.7, "PBEsol": 157.2, "LDA": 156.7}, "what_explains_them_in_r²SCAN+rVV10": {"by_element": {"K": {"mean_bond_A": 2.768, "shortest_bond_A": 2.55, "coordination": 10.6, "largest_shift_A": 0.07, "mean_PBEsol_born_charge_along_a_b_c_e": [1.15, 1.2, 1.2]}, "Ca": {"mean_bond_A": 2.487, "shortest_bond_A": 2.323, "coordination": 8.0, "largest_shift_A": 0.41, "mean_PBEsol_born_charge_along_a_b_c_e": [2.56, 2.47, 2.47]}, "Ti": {"mean_bond_A": 1.94, "shortest_bond_A": 1.806, "coordination": 5.5, "largest_shift_A": 0.19, "mean_PBEsol_born_charge_along_a_b_c_e": [5.83, 6.85, 6.85]}, "Nb": {"mean_bond_A": 1.97, "shortest_bond_A": 1.903, "coordination": 5.8, "largest_shift_A": 0.14, "mean_PBEsol_born_charge_along_a_b_c_e": [7.2, 7.81, 7.81]}, "O": {"largest_shift_A": 0.51, "mean_PBEsol_born_charge_along_a_b_c_e": [-2.79, -3.08, -3.08]}}, "framework's_bonds": {"ideal": 48, "lost": 0, "new": 0}, "valence_edge": {"over_the_mean_potential_at_the_oxygen_cores_eV": 122.11, "elements'_shares": {"O": 0.96}}, "conduction_edge": {"over_the_mean_potential_at_the_oxygen_cores_eV": 124.79, "elements'_shares": {"Ti": 0.76, "Nb": 0.18}}}, "changes": {"from": "perovskite CaTiO₃, stress-free", "1000 over the mean static permittivity": {"r²SCAN+rVV10": 7.5, "PBEsol": 8.9, "LDA": 5.7, "methods_agree_on_the_sign": "yes", "note": "In PBEsol this change is only an estimate, since a direction in the cell that it's compared with is too flat to resolve. With a force constant of 0.02 eV/Å² there, 1000 over that cell's permittivity is 0.2, but it could be from 0 to 0.9."}, "the permittivity between fields of ±1 MV/cm along the most polarisable axis": {"r²SCAN+rVV10": -69.0, "PBEsol": -82.0, "LDA": -43.0, "methods_agree_on_the_sign": "yes"}, "the gap, in eV": {"r²SCAN+rVV10": -0.16, "PBEsol": -0.15, "LDA": -0.15, "HSE06": -0.17, "dielectric-dependent hybrid": -0.02, "methods_agree_on_the_sign": "too close to tell"}}, "r²SCAN+rVV10_structure": {"cell_A": [[7.79, -0.002, 0.002], [-0.002, 7.709, -0.003], [0.002, -0.003, 7.709]], "fractional_positions": {"K": "0.0082 0.9933 0.0059; 0.5082 0.9941 0.0067", "Ca": "0.9934 0.9889 0.4879; 0.9582 0.5100 0.0123; 0.9780 0.5108 0.4905; 0.4582 0.9877 0.4900; 0.4934 0.5121 0.0111; 0.4780 0.5095 0.4892", "Ti": "0.2361 0.2561 0.2488; 0.2397 0.7451 0.2434; 0.2373 0.7393 0.7510; 0.7373 0.2490 0.2607; 0.7397 0.7566 0.2549; 0.7361 0.7512 0.7439", "Nb": "0.2422 0.2533 0.7545; 0.7422 0.2455 0.7467", "O": "0.2934 0.2434 0.9996; 0.0089 0.2880 0.2154; 0.2295 0.0012 0.2830; 0.2149 0.2870 0.5007; 0.0053 0.3017 0.7906; 0.2180 0.0011 0.7163; 0.2782 0.7529 0.9993; 0.0059 0.7135 0.2322; 0.2960 0.4993 0.2366; 0.2303 0.7203 0.5009; 0.0092 0.6964 0.7710; 0.3172 0.4993 0.7611; 0.7180 0.2837 0.9989; 0.5092 0.2290 0.3036; 0.7782 0.0007 0.2471; 0.8172 0.2389 0.5007; 0.5053 0.2094 0.6983; 0.7934 0.0004 0.7566; 0.7295 0.7170 0.9988; 0.5059 0.7678 0.2865; 0.7303 0.4991 0.2797; 0.7960 0.7634 0.5007; 0.5089 0.7846 0.7120; 0.7149 0.4993 0.7130"}}, "notes_on_the_results": {"doubts": ["In r²SCAN+rVV10, PBEsol and the LDA the cell is polar, so its permittivity may be a frozen ferroelectric's, and far from that at room temperature."]}, "run_times": ["a search with the learned potential PET-MAD, 3 runs (20 to 40 atoms): 93 to 523 s each on 16 vCPUs (AMD EPYC, Intel Xeon).", "PBEsol relaxation in VASP, 3 runs (40 atoms): 250 to 409 s each on 32 vCPUs (AMD EPYC).", "PBEsol forces on displaced atoms in VASP, 7 runs (40 atoms): 1,101 to 1,932 s each on 32 vCPUs (AMD EPYC, Intel Xeon).", "r²SCAN+rVV10 relaxation in VASP (40 atoms): 960 s on 32 vCPUs (AMD EPYC).", "PBEsol permittivity and Born charges by perturbation theory in VASP, 2 runs (40 atoms): 1,876 to 2,093 s each on 32 vCPUs (Intel Xeon).", "r²SCAN+rVV10 forces on displaced atoms in VASP, 4 runs (40 atoms): 821 to 1,243 s each on 32 vCPUs (AMD EPYC, Intel Xeon).", "r²SCAN+rVV10 relaxation under constant forces in VASP, 2 runs (40 atoms): 1,225 to 1,360 s each on 32 vCPUs (AMD EPYC, Intel Xeon).", "r²SCAN+rVV10 levels on a fine mesh in VASP (40 atoms): 855 s on 32 vCPUs (AMD EPYC).", "PBEsol relaxation under constant forces in VASP, 2 runs (40 atoms): 323 to 339 s each on 32 vCPUs (AMD EPYC, Intel Xeon).", "PBEsol levels on a fine mesh in VASP, 2 runs (40 atoms): 572 to 789 s each on 32 vCPUs (AMD EPYC).", "LDA relaxation in VASP (40 atoms): 492 s on 32 vCPUs (AMD EPYC).", "LDA forces on displaced atoms in VASP, 2 runs (40 atoms): 907 to 1,270 s each on 32 vCPUs (AMD EPYC).", "LDA permittivity and Born charges by perturbation theory in VASP (40 atoms): 2,249 s on 32 vCPUs (Intel Xeon).", "LDA relaxation under constant forces in VASP, 2 runs (40 atoms): 518 to 570 s each on 32 vCPUs (AMD EPYC, Intel Xeon).", "LDA levels on a fine mesh in VASP (40 atoms): 595 s on 32 vCPUs (AMD EPYC).", "HSE06 single point in VASP, 3 runs (20 to 40 atoms): 338 to 1,077 s each on 32 vCPUs (AMD EPYC).", "dielectric-dependent hybrid single point in VASP (40 atoms): 955 s on 32 vCPUs (Intel Xeon).", "PBEsol relaxation in VASP, 8 runs (20 atoms): 103 to 534 s each on 16 vCPUs (AMD EPYC, Intel Xeon).", "PBEsol forces on displaced atoms in VASP, 4 runs (20 atoms): 582 to 854 s each on 16 vCPUs (AMD EPYC).", "r²SCAN+rVV10 relaxation in VASP, 3 runs (20 atoms): 630 to 1,376 s each on 16 vCPUs (AMD EPYC, Intel Xeon).", "PBEsol permittivity and Born charges by perturbation theory in VASP, 3 runs (20 atoms): 588 to 872 s each on 16 vCPUs (AMD EPYC).", "r²SCAN+rVV10 forces on displaced atoms in VASP, 5 runs (20 atoms): 498 to 1,066 s each on 16 vCPUs (AMD EPYC, Intel Xeon).", "LDA relaxation in VASP, 4 runs (20 atoms): 141 to 500 s each on 16 vCPUs (AMD EPYC, Intel Xeon).", "LDA forces on displaced atoms in VASP, 3 runs (20 atoms): 151 to 623 s each on 16 vCPUs (AMD EPYC).", "PBEsol levels on a fine mesh in VASP, 2 runs (20 atoms): 107 to 246 s each on 16 vCPUs (AMD EPYC, Intel Xeon).", "r²SCAN+rVV10 relaxation under constant forces in VASP, 2 runs (20 atoms): 735 to 1,046 s each on 16 vCPUs (AMD EPYC).", "PBEsol relaxation under constant forces in VASP, 2 runs (20 atoms): 197 to 232 s each on 16 vCPUs (AMD EPYC).", "LDA permittivity and Born charges by perturbation theory in VASP (20 atoms): 540 s on 16 vCPUs (AMD EPYC).", "LDA relaxation under constant forces in VASP, 2 runs (20 atoms): 206 to 483 s each on 16 vCPUs (AMD EPYC)."]}